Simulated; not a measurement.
{"material": "amorphous Ni₅₆Cu₂₂B₁₇Al₅", "family": "amorphous metals", "design": {"base": "Ni", "second": "B", "second_percent": 17, "third": "Al", "third_percent": 5, "fourth": "Cu", "fourth_percent": 22}, "nominal_atomic_percent": {"Al": 5.0, "B": 17.0, "Cu": 22.0, "Ni": 56.0}, "method": "One cell of this glass, which learned potentials quenched from the melt and DFT then relaxed. One cell's values scatter about the glass's. So fast a quench leaves more disorder than a real glass has, and the composition may really crystallise or unmix. VASP then calculated the cells in r²SCAN at one k-point, without spin. A cell counts as relaxed if no force is over 0.15 eV/Å. For the moduli, our DFT code relaxed the atoms of this cell further, to a tolerance of 0.01 eV/Å, in r²SCAN at one k-point, at VASP's volume and with spin treated as in VASP. No atom moved by more than 0.09 Å. Our DFT code then relaxed the atoms again under each of six strains, at ±1%. A cell gives no moduli if an atom then moves by over 0.15 Å. One k-point is coarse for a metal, so a finer mesh could move the moduli either way. The moduli are Voigt's averages, an upper bound. Neighbours are counted within the mean of their solid-angle shells (but within 0.4 Å of the sum of their covalent radii for a pair of B or P with B, Si, P or Ge), and their means are over the atoms. The mean bond length averages each kind of bond's median. The formation energy is from the elements' crystals and molecules, whose runs had their own cutoff and k-meshes, with no correction.", "check_against_measurements": {"summary": "Against measurements on amorphous metals, this method's mean error, and its root-mean-square error in a change, were: density 3% high and 9% (31 cases); Young's modulus 9% low and 17% (58 cases, and 2 with no value). Over amorphous materials of all sorts, they were 1% high and 2% for 50 bond lengths, and 1% high and 13% for 53 coordination numbers. No formation energy or thermal conductivity was compared. Magnetisations were compared almost only for alloys rich in Fe, Co and Ni. The spins start parallel, so a dilute alloy can keep a moment here and really be no ferromagnet, as Co₄₅Y₅₅ did, with 0.12 T. Moduli for which DFT relaxed the atoms under strain, as here, weren't compared with measurements. In those that were, a learned potential proposed how the atoms shift, which relaxes them less fully, and so gives stiffer values. So this record's method is probably further below measured moduli, on average, than that comparison shows.", "properties": {"density": {"bar": "missed, with an error in a change of 9%, against a bar of 5.5% and 80% for predicting no change", "least_change_taken_as_resolved": "10%"}, "Young's modulus": {"bar": "unchecked", "least_change_taken_as_resolved": "22%"}}}, "atoms_in_the_cell": {"Al": 5, "B": 17, "Cu": 22, "Ni": 56}, "density_g_per_cm3": 8.158, "youngs_modulus_gpa": 100.715, "mean_coordination": 11.76, "mean_bond_length_angstrom": 2.411, "formation_energy_ev_per_atom": -0.074, "bulk_modulus_gpa": 182.999, "shear_modulus_gpa": 35.758, "failures": [], "structure_from_the_learned_potential": {"cubic_cell_side_angstrom": 10.086, "positions_angstrom": {"Al": [[8.197, 2.221, 1.112], [3.799, 7.297, 1.953], [0.184, 6.987, 6.533], [0.436, 6.874, 0.455], [5.777, 10.075, 3.803]], "B": [[0.808, 1.8, 3.842], [1.07, 4.881, 2.616], [2.509, 3.322, 0.227], [0.902, 0.265, 0.911], [9.065, 9.36, 3.577], [9.368, 2.555, 4.459], [5.664, 0.326, 7.487], [2.836, 2.973, 6.697], [3.937, 3.661, 3.004], [0.859, 0.645, 9.051], [3.192, 8.865, 0.046], [10.055, 3.771, 9.027], [6.614, 7.184, 9.31], [5.995, 9.696, 1.081], [8.165, 7.838, 2.663], [2.975, 5.59, 8.128], [8.823, 0.505, 6.808]], "Cu": [[6.301, 6.944, 6.211], [3.928, 2.362, 8.745], [9.571, 4.452, 7.034], [5.603, 5.018, 4.96], [5.96, 3.119, 0.121], [6.01, 3.334, 2.996], [8.041, 3.114, 8.788], [6.052, 2.582, 5.246], [5.144, 5.435, 2.668], [2.324, 7.555, 7.594], [5.022, 7.379, 4.162], [2.132, 1.2, 7.478], [3.911, 6.569, 6.101], [8.001, 4.092, 4.247], [3.089, 5.517, 4.063], [6.373, 4.904, 8.743], [2.507, 9.334, 6.068], [3.832, 9.468, 8.157], [3.424, 9.219, 3.836], [8.017, 6.389, 7.842], [6.068, 2.446, 7.68], [9.208, 8.118, 8.828]], "Ni": [[8.364, 6.085, 5.467], [7.324, 8.441, 4.401], [6.018, 1.394, 1.774], [2.82, 6.831, 9.895], [3.894, 4.626, 9.603], [0.393, 9.621, 7.315], [6.459, 8.612, 7.866], [0.436, 5.145, 4.509], [4.955, 9.023, 5.963], [9.39, 5.789, 2.316], [1.886, 7.36, 4.975], [8.37, 2.4, 6.158], [4.801, 6.668, 8.289], [1.851, 3.576, 8.411], [6.94, 0.389, 5.95], [9.797, 0.908, 2.438], [0.916, 4.554, 0.627], [5.438, 0.661, 9.526], [9.254, 0.3, 10.051], [8.853, 5.108, 9.764], [4.293, 1.338, 6.376], [4.201, 1.677, 3.513], [8.459, 8.575, 6.425], [3.761, 3.422, 5.071], [7.735, 1.68, 3.659], [7.326, 9.048, 9.99], [7.267, 6.215, 3.342], [2.693, 0.744, 10.027], [2.352, 1.224, 4.88], [2.099, 1.137, 2.365], [9.743, 8.641, 1.706], [2.082, 4.978, 6.38], [0.906, 5.796, 8.508], [0.851, 2.86, 5.739], [9.928, 1.946, 7.995], [1.331, 8.86, 9.427], [7.447, 4.547, 1.526], [1.05, 9.37, 3.816], [7.713, 9.841, 2.16], [2.0, 3.362, 3.466], [7.931, 6.97, 0.816], [9.766, 3.37, 2.667], [4.184, 9.944, 1.671], [1.491, 6.821, 2.704], [6.111, 8.022, 2.144], [0.713, 2.245, 0.271], [2.041, 8.868, 1.644], [7.644, 0.688, 8.297], [2.974, 4.858, 1.719], [5.011, 8.317, 10.045], [9.596, 0.59, 5.02], [4.387, 4.314, 7.206], [7.125, 4.389, 6.618], [9.637, 7.537, 4.117], [3.906, 2.566, 1.292], [5.607, 6.05, 0.524]]}}, "structure_relaxed_by_dft": {"cubic_cell_side_angstrom": 10.061, "positions_angstrom": {"Al": [[8.212, 2.162, 1.099], [3.806, 7.266, 1.889], [0.133, 6.888, 6.542], [0.491, 6.799, 0.549], [5.796, 0.007, 3.741]], "B": [[0.791, 1.791, 3.847], [1.01, 4.914, 2.672], [2.449, 3.369, 0.277], [0.924, 0.256, 0.906], [9.013, 9.387, 3.581], [9.359, 2.584, 4.516], [5.659, 0.304, 7.416], [2.825, 2.998, 6.708], [3.874, 3.625, 3.019], [0.887, 0.628, 9.035], [3.222, 8.867, 0.071], [9.975, 3.788, 9.015], [6.656, 7.173, 9.236], [6.011, 9.66, 1.01], [8.185, 7.799, 2.717], [2.986, 5.575, 8.138], [8.812, 0.47, 6.845]], "Cu": [[6.244, 6.909, 6.093], [3.926, 2.428, 8.749], [9.507, 4.458, 7.05], [5.53, 4.967, 4.863], [5.976, 3.153, 0.154], [6.027, 3.289, 2.929], [8.023, 3.116, 8.804], [6.04, 2.524, 5.183], [5.029, 5.326, 2.546], [2.255, 7.533, 7.559], [4.969, 7.324, 4.097], [2.121, 1.212, 7.476], [3.886, 6.594, 6.093], [7.958, 4.062, 4.185], [3.075, 5.511, 4.074], [6.344, 4.86, 8.636], [2.523, 9.332, 6.054], [3.833, 9.393, 8.125], [3.435, 9.215, 3.803], [7.903, 6.398, 7.674], [6.045, 2.468, 7.643], [9.252, 7.911, 8.843]], "Ni": [[8.32, 6.085, 5.334], [7.297, 8.423, 4.391], [6.034, 1.365, 1.719], [2.835, 6.841, 9.841], [3.914, 4.665, 9.666], [0.42, 9.552, 7.36], [6.44, 8.57, 7.771], [0.397, 5.129, 4.564], [4.955, 9.037, 5.877], [9.338, 5.853, 2.447], [1.859, 7.349, 5.008], [8.336, 2.39, 6.173], [4.797, 6.633, 8.276], [1.822, 3.573, 8.427], [6.965, 0.381, 5.913], [9.801, 0.882, 2.422], [0.725, 4.473, 0.692], [5.399, 0.66, 9.46], [9.254, 0.226, 9.993], [8.776, 5.254, 9.587], [4.269, 1.354, 6.397], [4.192, 1.663, 3.494], [8.468, 8.554, 6.409], [3.737, 3.392, 5.067], [7.789, 1.6, 3.666], [7.332, 9.016, 9.866], [7.119, 6.191, 3.264], [2.708, 0.781, 9.986], [2.355, 1.248, 4.882], [2.093, 1.205, 2.339], [9.789, 8.598, 1.75], [2.058, 4.995, 6.398], [0.914, 5.776, 8.545], [0.867, 2.85, 5.811], [9.878, 1.899, 7.988], [1.352, 8.817, 9.459], [7.579, 4.493, 1.509], [1.082, 9.406, 3.846], [7.728, 9.768, 2.084], [1.938, 3.389, 3.548], [7.951, 7.014, 0.881], [9.738, 3.344, 2.689], [4.195, 9.938, 1.629], [1.507, 6.839, 2.759], [6.076, 8.023, 2.132], [0.685, 2.198, 0.266], [2.076, 8.88, 1.681], [7.584, 0.731, 8.281], [2.823, 4.827, 1.728], [5.042, 8.256, 10.003], [9.603, 0.588, 5.071], [4.342, 4.324, 7.192], [7.087, 4.37, 6.504], [9.654, 7.622, 4.184], [3.928, 2.621, 1.291], [5.785, 6.011, 0.51]]}}, "run_times": ["tight r²SCAN relaxation in our DFT code, 6 runs (100 atoms): 24 to 62 s each on 16 vCPUs (AMD EPYC).", "r²SCAN relaxations in our DFT code at a strain of each sign, 21 runs (100 atoms): 35 to 142 s each on 16 vCPUs (AMD EPYC, Intel Xeon)."]}